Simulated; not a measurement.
{"formula": "CeAgP4O12", "space_group": "P2_1/c", "property": "magnetic ground state among collinear orders", "method": {"name": "r²SCAN+U (U = 1 eV on Ce)", "program": "dft", "known_error": "On oxides and halides of Ce and uranium we have tested it on only two measured magnets, which are too few to give its error."}, "notes": ["The moments are spins alone, and a site's is that within a sphere whose radius is about 0.4 of its atom's shortest bond.", "This is the lowest state found from 14 collinear starts.", "The electrons with a U may settle in several states, and this is the lowest that a search found in this cell. The moment on Ce is the spin alone, without the orbital moment, which opposes the spin and is usually larger.", "In our tests on UO₂, CeO₂ and CeF₃, the gap in r²SCAN+U was about 1 to 3 eV too narrow (against the measured gaps in Chen and Kaltsoyannis, J. Phys. Chem. C 126, 11426, 2022; Lukens et al., Chemical Science, 2023; and Itoh et al., Journal of Luminescence, 2009)."], "caution": "Some of these results are doubtful; see the notes after them.", "structure": {"cell": {"a": 7.295, "b": 13.208, "c": 12.349, "beta": 125.54}, "sites": [["Ag", "4e", 0.0641, 0.2256, 0.0668], ["Ce", "4e", 0.4608, 0.2155, 0.9757], ["P", "4e", 0.0069, 0.5985, 0.2553], ["P", "4e", 0.1184, 0.6142, 0.7371], ["P", "4e", 0.3396, 0.627, 0.1947], ["P", "4e", 0.4298, 0.0882, 0.6977], ["O", "4e", 0.0788, 0.5144, 0.7926], ["O", "4e", 0.0881, 0.1426, 0.8957], ["O", "4e", 0.0964, 0.6213, 0.1667], ["O", "4e", 0.1913, 0.6033, 0.4007], ["O", "4e", 0.1953, 0.1642, 0.2949], ["O", "4e", 0.2153, 0.6901, 0.8458], ["O", "4e", 0.3015, 0.579, 0.7128], ["O", "4e", 0.323, 0.71, 0.1074], ["O", "4e", 0.347, 0.1595, 0.5843], ["O", "4e", 0.3521, 0.5227, 0.1335], ["O", "4e", 0.3623, 0.1066, 0.7891], ["O", "4e", 0.481, 0.1311, 0.1597]], "relaxed_in": "r²SCAN+U (U = 1 eV on Ce)", "starting_structure": "a calculated one from the Materials Project"}, "values": {"magnetic_order": "ferromagnetic", "kind_of_order_is_decided_in_this_method": false, "net_moment_μB_per_formula_unit": 1.0, "magnetisation_T": 0.048, "site_moments_μB": {"Ce": 0.95}}, "ground_state": {"method": "r²SCAN+U", "program": "dft", "energy_above_hull_meV_per_atom": 0}, "notes_on_the_results": {"notes": ["The lowest orders that were compared lie within 1 meV per magnetic atom of each other, so in this method the crystal would order only below about 10 K, if at all, unless other pairs of spins couple more strongly.", "The magnetic order is undecided, since the lowest states are too close to rank with confidence. One of them has a net moment of 0.5 μB per formula unit, and the values are for another."]}}